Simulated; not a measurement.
{"formula": "Cr2VS4", "space_group": "C2/m", "property": "surface energy and band edges", "of": {"face": "(1 1 0)", "termination": "S, with Cr at 0.32 Å beneath it as cut"}, "method": {"name": "r²SCAN on a slab, with HSE06 for the band edges that are marked so", "program": "dft"}, "notes": ["The cut breaks 11.1 Cr–S (2.36 to 2.46 Å) and 5.6 V–S (2.49 Å) bonds per nm², for the two new faces together.", "The slab is bare and stoichiometric. A learned potential (PET-OMat) chose its cut and starting positions, from which r²SCAN relaxed it, with its middle held.", "The remaining notes are on the crystal's structure and ground state.", "r²SCAN can choose the wrong magnetic order, or give one to a crystal that really has none."], "caution": "Some of these results are doubtful; see the notes after them.", "values": {"surface_energy_J_per_m2": null, "ionisation_energy_eV": null, "electron_affinity_eV": null}, "structure": {"cell": {"a": 12.825, "b": 3.415, "c": 6.045, "beta": 117.54}, "sites": [["Cr", "4i", 0.2569, 0, 0.2724], ["V", "2a", 0, 0, 0], ["S", "4i", 0.128, 0, 0.4556], ["S", "4i", 0.3661, 0, 0.0309]], "relaxed_in": "r²SCAN", "starting_structure": "a calculated one from the Alexandria database", "slab": {"atoms": 42, "thickness_A": 19.6, "surface_cell": {"a": 6.04, "b": 6.64, "gamma": 116.4}}}, "ground_state": {"method": "r²SCAN", "program": "dft", "energy_above_hull_meV_per_atom": 0, "magnetic_order": "antiferromagnetic"}, "notes_on_the_results": {"notes": ["The slab, or the cell that it's set against, may not have kept the crystal's state of spins and orbitals, since the slab has under a quarter of that cell's gap. So its figures are unreliable, and none is given as a value.", "The remaining notes are on the crystal's structure and ground state.", "Learned potentials relaxed some other structures of this formula and put them higher, and DFT didn't calculate them, so one may still be lower.", "In its magnetic order, a distortion strains the crystal by up to 0.3% and shifts atoms by up to 0.04 Å, which is averaged out in the structure that is given.", "Without a U, the gap in r²SCAN of a compound with moments on an open d shell can be several times too narrow."], "on_the_method": {"known_error": "None applies, since it gives no value."}}, "run_times": {"this_property": ["The learned potential PET-OMat, first guess at the structure, which DFT may not use (14 atoms): 10 s on 4 vCPUs (AMD EPYC).", "The learned potential PET-OMat, screening and relaxations of candidate slabs, 4 runs: from 46 s (at most 96 atoms, 1 face) to 3.2 min (at most 96 atoms, 15 faces) on 16 vCPUs (Intel Xeon), summing to 5.8 min.", "r²SCAN relaxation in a fixed cell, 7 runs (spin-polarised, cell with vacuum): from 28 s (28 atoms, 16 k-points, 5 steps) to 2.9 min (42 atoms, 36 k-points, 5 steps) on 16 vCPUs, summing to 7.8 min.", "r²SCAN single point, 13 runs (spin-polarised): from 7 s (14 atoms, 150 k-points) to 2.2 min (42 atoms, 72 k-points, cell with vacuum) on 16 vCPUs, summing to 8.3 min.", "r²SCAN single point with band energies, 3 runs (spin-polarised): from 16 s (14 atoms, 100 k-points, bands at 1 k-point) to 69 s (42 atoms, 25 k-points, bands at 20 k-points, cell with vacuum) on 16 vCPUs, summing to 2.3 min.", "r²SCAN single point with band energies (14 atoms, 36 k-points, bands at 1 k-point, spin-polarised): 10 s on 4 vCPUs (Intel Xeon).", "HSE06 single point with band energies (14 atoms, 36 k-points, bands at 7 k-points, spin-polarised): 20 s on 16 vCPUs (AMD EPYC).", "HSE06 single point, 3 runs (28 atoms, spin-polarised, cell with vacuum): from 62 s (9 k-points) to 13 min (12 k-points) on 16 vCPUs, summing to 17 min.", "Together these used 11 vCPU-hours.", "These runs were for 3 cuts of its faces together."]}}